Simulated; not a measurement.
{"formula": "CaVF5", "space_group": "C2/c", "property": "band gap and magnetic moments under pressure", "method": {"name": "r²SCAN+U (U = 1 eV on V), from cells of slightly less and more volume with the shape and atoms relaxed, at 0 K", "program": "dft", "known_error": "In our tests of r²SCAN on nine mostly stiff crystals without moments, the gap's dE/d ln V was on average 1.0 eV from the measured one and its dE/dP 7 meV per GPa, though a soft crystal's error per GPa can be many times that, and those tests say nothing of a magnet's slopes."}, "notes": ["The remaining notes are on the crystal's structure and ground state.", "In our tests on five chlorides and bromides, the gap in r²SCAN with a U was up to 1.5 eV too narrow. We have tested no fluoride, whose gap may be several eV too narrow.", "r²SCAN+U can choose the wrong magnetic order, or give one to a crystal that really has none."], "caution": "Some of these results are doubtful; see the notes after them.", "structure": {"cell": {"a": 9.044, "b": 6.463, "c": 7.686, "beta": 115.29}, "sites": [["Ca", "4e", 0, 0.4536, 0.25], ["V", "4a", 0, 0, 0], ["F", "4e", 0, 0.0875, 0.25], ["F", "8f", 0.0118, 0.2956, 0.9686], ["F", "8f", 0.2304, 0.02, 0.6192]], "relaxed_in": "r²SCAN+U (U = 1 eV on V)", "starting_structure": "a calculated one from the Open Quantum Materials Database"}, "values": {"gap_slope_with_pressure_meV_per_GPa": -4.4, "gap_slope_with_log_volume_eV": 0.35, "least_direct_gap_slope_with_log_volume_eV": 0.35, "log_moment_slope_with_log_volume": 0.08, "hydrostatic_bulk_modulus_GPa": 80.7}, "ground_state": {"method": "r²SCAN+U", "program": "dft", "energy_above_hull_meV_per_atom": 0, "band_gap_eV": 1.88, "magnetic_order": "antiferromagnetic"}, "notes_on_the_results": {"notes": ["With 2% less and more volume (steps of 0.02 in ln V), and the shape and atoms relaxed, in the same magnetic order, the pressure changes by +1.67 and −1.56 GPa, which is a bulk modulus of 80.7 GPa. Each 1% of volume changes a by 0.27%, b by 0.36% and c by 0.35%, and the angles too.", "The r²SCAN+U gap changes by −7 meV when squeezed and by +7 meV when stretched, so dE/d ln V is 0.35 eV and dE/dP is −4.4 meV per GPa.", "The gap stays direct, so the least direct gap has nearly the same slope.", "The integral of the spin density's size, which is 0.30 μB per atom, changes by −0.17% when squeezed and by +0.17% when stretched, so d ln m/d ln V is 0.08.", "A slope of under 1 eV in the volume is within the method's error, so even its sign is unsure.", "The remaining notes are on the crystal's structure and ground state.", "The crystal's relaxation moved far from the starting structure."]}, "run_times": {"this_property": ["r²SCAN+U relaxation in a fixed cell, 7 runs (14 atoms, 196 k-points, spin-polarised): from 17 s (1 step) to 1.8 min (4 steps) on 16 vCPUs, summing to 7.7 min.", "r²SCAN+U single point with band energies, 3 runs (14 atoms, 196 k-points, bands at 101 k-points, spin-polarised): 27 to 43 s each on 16 vCPUs (Intel Xeon), summing to 1.9 min.", "Together these used 2.5 vCPU-hours."]}}